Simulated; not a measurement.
{"material": "amorphous DyGaO₃ on GaN", "family": "amorphous insulators on GaN and silicon carbide", "design": {"channel": "GaN", "host": "Dy", "guest": "Ga", "share": 0.5, "nitrogen": 0}, "what": "one cell of amorphous DyGaO₃", "formula": "Dy22Ga22O66", "method": "Quenched from the melt with the learned potential PET-MAD, which also gave the vibrations, and relaxed with its cell in r²SCAN (our DFT code). The gap with vibrations is from one snapshot, so its difference from the gap at rest is noisy. A gap is at Γ. It passes over one filled level for every 20 anions, and up to as many empty ones that are spread over fewer than ten atoms. The optical permittivity is from r²SCAN in VASP.", "check_against_measurements": {"summary": "Barriers for holes were compared with 18 photoemission values from three groups, mostly of simple oxides on GaN. A change of insulator within one group's values was 0.63 eV off, against 1.03 eV for predicting no change, but among the metal oxides alone it was hardly better than predicting no change. Barriers for electrons failed the same check (1.6 eV off, no better than no change), and oxynitrides, the interface's own dipole and the other properties are unchecked.", "properties": {"barrier for holes": {"bar": "missed, with an error in a change of 0.63 eV, where 0.5 was allowed and predicting no change gives 1.03", "least_change_taken_as_resolved": "0.65 eV"}}, "failed": {"barrier for electrons": "an error in a change of 1.63 eV, against a bar of 0.50 and 1.60 for predicting no change"}}, "known_limit": "Against 12 measured cases on GaN and SiC, ten of this method's conduction edges were within about 0.8 eV, as often high as low. MgO's was about 3 eV too low, and that of an oxide of Al and Ti 1.5 eV too high. So a change in the barrier for electrons between insulators was no better than predicting none. Where our DFT code holds a lanthanide's 4f shell in the core, it uses pslibrary's PAW files with an added f projector. That projector was set by agreement with VASP, so a repeat in VASP isn't wholly independent.", "caveats": ["The learned potential treated Dy as Y. DFT has Dy with its 4f shell in the core, so the edges leave out any 4f levels.", "By our own rule, a cell is partly crystallised if its cations' strongest Bragg peak is over half a perfect crystal's. Glassy ones have 0.15 to 0.4 of it, and some lie between.", "The hybrid's gaps of these glasses can miss those of real films by about 2 eV either way. Silica's is 9.9 eV against a measured 8.9 (Afanas'ev and Stesmans, 2000), and MgO's barriers on GaN are 2.3 eV for holes and 0.1 for electrons, against a measured 1.2 and 2.8 (Supardan and colleagues, 2019)."], "quench_ps": 14.1, "partly_crystallised": false, "density_g_cm3": 6.984, "optical_permittivity_zz": 3.647, "gap_ev": {"r2scan": 3.321, "hse06": 4.377, "dielectric_dependent_pbe0": 5.345, "dielectric_dependent_pbe0_with_vibrations": 5.154}, "cations": {"Dy": {"anions_around": 6.818, "median_bond_angstrom": 2.322}, "Ga": {"anions_around": 4.318, "median_bond_angstrom": 1.874}}, "largest_force_left_ev_angstrom": 0.025, "structure_from_learned_potential": {"lattice_angstrom": [[11.391, 0.0, 0.0], [0.0, 11.391, 0.0], [0.0, 0.0, 11.391]], "sites_fractional": [["Dy", 0.6292, 0.1389, 0.1367], ["O", 0.8497, 0.0314, 0.6303], ["O", 0.3616, 0.4077, 0.4429], ["Dy", 0.434, 0.6852, 0.9666], ["O", 0.2218, 0.5656, 0.3462], ["O", 0.618, 0.0635, 0.9385], ["O", 0.315, 0.1684, 0.3727], ["Ga", 0.4926, 0.3986, 0.3404], ["O", 0.2779, 0.8265, 0.727], ["O", 0.1039, 0.0443, 0.4443], ["O", 0.9528, 0.6015, 0.2368], ["O", 0.3306, 0.4042, 0.2089], ["O", 0.0436, 0.8385, 0.7962], ["O", 0.7307, 0.4941, 0.636], ["Ga", 0.8692, 0.475, 0.1915], ["Dy", 0.1535, 0.906, 0.5961], ["Ga", 0.6534, 0.8585, 0.4704], ["O", 0.4296, 0.685, 0.3713], ["Dy", 0.4948, 0.8784, 0.1845], ["Ga", 0.213, 0.0524, 0.3216], ["O", 0.423, 0.8936, 0.9994], ["Dy", 0.6427, 0.4098, 0.9612], ["Dy", 0.9813, 0.4182, 0.9464], ["O", 0.7216, 0.7387, 0.5571], ["Ga", 0.8801, 0.2061, 0.157], ["O", 0.5191, 0.361, 0.8119], ["O", 0.8062, 0.6729, 0.7785], ["O", 0.5243, 0.8999, 0.3778], ["O", 0.0994, 0.7666, 0.2166], ["Ga", 0.9692, 0.8972, 0.9294], ["Ga", 0.6959, 0.0839, 0.6184], ["O", 0.1826, 0.1283, 0.1778], ["O", 0.4618, 0.0685, 0.1961], ["O", 0.345, 0.9667, 0.5224], ["Dy", 0.2636, 0.2018, 0.5619], ["Dy", 0.7649, 0.566, 0.4533], ["O", 0.2854, 0.3195, 0.7377], ["Ga", 0.3633, 0.5889, 0.2536], ["O", 0.6748, 0.9493, 0.1515], ["O", 0.6152, 0.4214, 0.4509], ["O", 0.5527, 0.2569, 0.2948], ["Ga", 0.8459, 0.5186, 0.7442], ["Dy", 0.2629, 0.9409, 0.8806], ["O", 0.5943, 0.9615, 0.591], ["O", 0.9795, 0.0647, 0.9557], ["Dy", 0.7984, 0.1021, 0.8702], ["Dy", 0.6043, 0.6501, 0.7006], ["Ga", 0.3825, 0.452, 0.7726], ["Ga", 0.5408, 0.933, 0.8953], ["O", 0.0075, 0.515, 0.7609], ["Dy", 0.0697, 0.6772, 0.3979], ["O", 0.6715, 0.186, 0.742], ["O", 0.7262, 0.7045, 0.3061], ["Ga", 0.4272, 0.8962, 0.6504], ["Dy", 0.3455, 0.5997, 0.5311], ["Dy", 0.4927, 0.0994, 0.4218], ["O", 0.7716, 0.435, 0.3058], ["Dy", 0.4817, 0.1805, 0.8486], ["O", 0.3555, 0.7095, 0.1476], ["O", 0.5928, 0.7265, 0.0912], ["O", 0.5825, 0.7914, 0.8428], ["O", 0.2279, 0.7629, 0.4831], ["O", 0.9039, 0.7967, 0.0531], ["O", 0.4743, 0.5103, 0.6496], ["O", 0.3256, 0.5506, 0.8827], ["O", 0.0476, 0.5933, 0.9848], ["O", 0.2225, 0.5421, 0.6719], ["O", 0.9555, 0.5328, 0.4786], ["O", 0.4394, 0.9953, 0.7811], ["O", 0.9449, 0.0563, 0.2038], ["O", 0.7755, 0.18, 0.2758], ["O", 0.4703, 0.7497, 0.6006], ["Ga", 0.9976, 0.3757, 0.4644], ["O", 0.5164, 0.2639, 0.0302], ["Ga", 0.1278, 0.4129, 0.7054], ["Ga", 0.0115, 0.6823, 0.1104], ["Ga", 0.0674, 0.0565, 0.0958], ["O", 0.1961, 0.0797, 0.7183], ["O", 0.7844, 0.9385, 0.4044], ["Ga", 0.2303, 0.4001, 0.3367], ["Ga", 0.2265, 0.8139, 0.128], ["O", 0.9508, 0.3498, 0.1271], ["O", 0.2434, 0.7598, 0.962], ["O", 0.1024, 0.3218, 0.5786], ["O", 0.8713, 0.2762, 0.4693], ["O", 0.7805, 0.2153, 0.0271], ["O", 0.3, 0.1494, 0.9423], ["O", 0.9989, 0.804, 0.5379], ["Dy", 0.1607, 0.6625, 0.8231], ["Dy", 0.5885, 0.3386, 0.6242], ["O", 0.8104, 0.4147, 0.8656], ["O", 0.45, 0.2012, 0.5934], ["Ga", 0.6471, 0.6155, 0.1968], ["O", 0.664, 0.1799, 0.4917], ["Dy", 0.8167, 0.8731, 0.2286], ["O", 0.8148, 0.9068, 0.8618], ["Dy", 0.9058, 0.0879, 0.4363], ["Dy", 0.8683, 0.8316, 0.6723], ["Ga", 0.2016, 0.2015, 0.8258], ["Dy", 0.3567, 0.2189, 0.1413], ["O", 0.2896, 0.9083, 0.2725], ["O", 0.1338, 0.9241, 0.0382], ["O", 0.0834, 0.3055, 0.8406], ["O", 0.5947, 0.578, 0.8947], ["Dy", 0.735, 0.7228, 0.9505], ["O", 0.7537, 0.5401, 0.0874], ["O", 0.5201, 0.5194, 0.2273], ["Ga", 0.3619, 0.8325, 0.4112], ["Ga", 0.7212, 0.295, 0.3812], ["O", 0.0897, 0.3332, 0.3405]]}, "structure_after_r2scan": {"lattice_angstrom": [[11.372, -0.079, -0.017], [-0.079, 11.251, 0.077], [-0.017, 0.077, 11.457]], "sites_fractional": [["Dy", 0.6303, 0.14, 0.1399], ["O", 0.8513, 0.0324, 0.624], ["O", 0.3618, 0.4083, 0.4407], ["Dy", 0.4338, 0.6856, 0.9661], ["O", 0.218, 0.5629, 0.3458], ["O", 0.6191, 0.0653, 0.9423], ["O", 0.3151, 0.1712, 0.3716], ["Ga", 0.495, 0.3989, 0.3434], ["O", 0.2785, 0.8235, 0.7284], ["O", 0.1062, 0.0436, 0.4458], ["O", 0.9469, 0.6082, 0.2369], ["O", 0.3249, 0.4045, 0.2057], ["O", 0.0436, 0.8392, 0.7946], ["O", 0.7311, 0.4941, 0.637], ["Ga", 0.8679, 0.4767, 0.1919], ["Dy", 0.1536, 0.9035, 0.5972], ["Ga", 0.6533, 0.8592, 0.4694], ["O", 0.4255, 0.6875, 0.3692], ["Dy", 0.4946, 0.8768, 0.186], ["Ga", 0.212, 0.0539, 0.3208], ["O", 0.4239, 0.8944, 0.999], ["Dy", 0.6438, 0.4103, 0.9618], ["Dy", 0.9809, 0.4153, 0.9491], ["O", 0.7208, 0.7379, 0.5566], ["Ga", 0.8834, 0.2054, 0.1612], ["O", 0.5227, 0.3614, 0.8118], ["O", 0.8048, 0.6733, 0.7791], ["O", 0.5245, 0.9031, 0.3784], ["O", 0.1013, 0.7666, 0.2138], ["Ga", 0.9676, 0.8991, 0.924], ["Ga", 0.6976, 0.0842, 0.619], ["O", 0.1809, 0.1312, 0.1777], ["O", 0.4609, 0.0691, 0.1941], ["O", 0.3456, 0.9676, 0.5236], ["Dy", 0.2614, 0.2, 0.5608], ["Dy", 0.7661, 0.5659, 0.454], ["O", 0.2886, 0.3168, 0.7359], ["Ga", 0.3607, 0.588, 0.2539], ["O", 0.6749, 0.9495, 0.1548], ["O", 0.6161, 0.4243, 0.4527], ["O", 0.5557, 0.2576, 0.2958], ["Ga", 0.8454, 0.5182, 0.7454], ["Dy", 0.2641, 0.9406, 0.8791], ["O", 0.5965, 0.9586, 0.5921], ["O", 0.982, 0.066, 0.9535], ["Dy", 0.7971, 0.107, 0.8735], ["Dy", 0.6037, 0.6496, 0.7004], ["Ga", 0.3843, 0.4507, 0.7729], ["Ga", 0.5422, 0.9336, 0.8951], ["O", 0.0067, 0.5155, 0.7621], ["Dy", 0.07, 0.6784, 0.3956], ["O", 0.672, 0.1844, 0.7418], ["O", 0.7227, 0.7049, 0.3068], ["Ga", 0.4283, 0.8954, 0.6511], ["Dy", 0.3445, 0.5977, 0.5302], ["Dy", 0.4908, 0.1004, 0.4234], ["O", 0.7683, 0.4362, 0.3044], ["Dy", 0.4812, 0.1807, 0.8527], ["O", 0.356, 0.7095, 0.1461], ["O", 0.5926, 0.7264, 0.0897], ["O", 0.582, 0.7918, 0.8416], ["O", 0.2268, 0.7621, 0.4844], ["O", 0.9039, 0.8, 0.0501], ["O", 0.4741, 0.5083, 0.6482], ["O", 0.3259, 0.5491, 0.8804], ["O", 0.0441, 0.5934, 0.9849], ["O", 0.2206, 0.5439, 0.6707], ["O", 0.957, 0.5319, 0.4753], ["O", 0.4413, 0.9959, 0.7802], ["O", 0.9458, 0.0529, 0.2013], ["O", 0.7784, 0.1786, 0.2788], ["O", 0.4681, 0.7477, 0.6001], ["Ga", 0.9987, 0.3741, 0.4669], ["O", 0.5178, 0.2648, 0.0301], ["Ga", 0.126, 0.4132, 0.707], ["Ga", 0.0102, 0.6845, 0.1081], ["Ga", 0.0685, 0.055, 0.094], ["O", 0.1957, 0.0776, 0.7188], ["O", 0.7867, 0.937, 0.4029], ["Ga", 0.2294, 0.3953, 0.3352], ["Ga", 0.2284, 0.8135, 0.1254], ["O", 0.9532, 0.3529, 0.132], ["O", 0.2432, 0.7574, 0.9611], ["O", 0.1007, 0.3196, 0.583], ["O", 0.8693, 0.2764, 0.4719], ["O", 0.7852, 0.2161, 0.0308], ["O", 0.3008, 0.149, 0.9422], ["O", 0.998, 0.8021, 0.5393], ["Dy", 0.1601, 0.662, 0.8215], ["Dy", 0.5878, 0.3374, 0.6243], ["O", 0.8104, 0.4111, 0.8664], ["O", 0.4478, 0.2014, 0.5902], ["Ga", 0.647, 0.6146, 0.1963], ["O", 0.6609, 0.1811, 0.4935], ["Dy", 0.8177, 0.8708, 0.229], ["O", 0.8132, 0.9103, 0.8584], ["Dy", 0.9089, 0.0877, 0.4374], ["Dy", 0.8667, 0.8331, 0.6697], ["Ga", 0.2019, 0.2007, 0.8247], ["Dy", 0.3563, 0.2197, 0.1384], ["O", 0.2897, 0.91, 0.2735], ["O", 0.1407, 0.9269, 0.037], ["O", 0.0866, 0.3072, 0.8434], ["O", 0.5938, 0.5786, 0.8945], ["Dy", 0.7343, 0.7236, 0.9492], ["O", 0.7532, 0.5416, 0.0859], ["O", 0.5177, 0.5199, 0.2291], ["Ga", 0.3601, 0.8346, 0.4114], ["Ga", 0.7216, 0.2939, 0.3818], ["O", 0.0902, 0.3229, 0.3472]]}, "run_times": ["r²SCAN and HSE06 on the channel's crystal in our DFT code (4 atoms): 11 s on 16 vCPUs (Intel Xeon).", "melt, quench and vibrations of the glass with PET-MAD, 6 runs (110 atoms): 1,610 to 2,680 s each on 4 vCPUs (AMD EPYC).", "r²SCAN relaxation of the glass in our DFT code, 6 runs (110 atoms): 219 to 532 s each on 16 vCPUs (Intel Xeon).", "levels of the glass in our DFT code, once with HSE06 and twice with dielectric-dependent PBE0, 6 runs (110 atoms): 431 to 652 s each on 16 vCPUs (Intel Xeon).", "melt and quench of the insulator on the channel with PET-MAD, 10 runs (292 atoms): 1,109 to 2,661 s each on 16 vCPUs (AMD EPYC).", "r²SCAN relaxation of the stack in our DFT code, 10 runs (382 atoms): 568 to 972 s each on 16 vCPUs (Intel Xeon)."]}